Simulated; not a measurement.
{"formula": "PbTiO4", "space_group": "I4_1md", "property": "band gap under pressure", "method": {"name": "r²SCAN, from cells of slightly less and more volume with the shape and atoms relaxed, at 0 K", "program": "dft", "known_error": "In our tests of r²SCAN on nine mostly stiff crystals without moments, the gap's dE/d ln V was on average 1.0 eV from the measured one and its dE/dP 7 meV per GPa, though a soft crystal's error per GPa can be many times that."}, "notes": ["The slopes leave out spin–orbit coupling, which can change them.", "The remaining notes are on the crystal's structure and ground state.", "The gap in r²SCAN is typically 20 to 30% too narrow, by our tests."], "caution": "Some of these results are doubtful; see the notes after them.", "structure": {"cell": {"a": 6.745, "c": 6.41}, "sites": [["Pb", "4a", 0, 0, 0], ["Ti", "4a", 0, 0, 0.4947], ["O", "8b", 0, 0.3021, 0.5214], ["O", "8b", 0, 0.3105, 0.9758]], "relaxed_in": "r²SCAN", "starting_structure": "a calculated one from the Alexandria database"}, "values": {"gap_slope_with_pressure_meV_per_GPa": null, "gap_slope_with_log_volume_eV": null, "least_direct_gap_slope_with_log_volume_eV": null, "hydrostatic_bulk_modulus_GPa": 178}, "ground_state": {"method": "r²SCAN", "program": "dft", "energy_above_hull_meV_per_atom": 75, "band_gap_eV": 1.52, "band_gap_with_spin_orbit_eV": 1.54, "magnetic_order": "none"}, "notes_on_the_results": {"notes": ["With 2% less and more volume (steps of 0.02 in ln V), and the shape and atoms relaxed, the pressure changes by +3.76 and −3.36 GPa, which is a bulk modulus of 178 GPa. Each 1% of volume changes a by 0.43% and c by 0.13%.", "The r²SCAN gap changes by +92 meV when squeezed and by −144 meV when stretched. Those make no single slope. The squeezed side alone gives a dE/d ln V of −4.58 eV and the stretched side −7.21, and neither counts as a result.", "The least direct gap changes by +92 meV when squeezed and by −144 meV when stretched. Those make no single slope. The squeezed side alone gives a dE/d ln V of −4.58 eV and the stretched side −7.21, and neither counts as a result.", "Its elastic constants didn't settle whether the structure is mechanically stable, and these results are for it with its symmetry kept."]}, "run_times": {"this_property": ["r²SCAN relaxation in a fixed cell, 5 runs (12 atoms, 256 k-points): from 8 s (1 step) to 14 s (3 steps) on 16 vCPUs (AMD EPYC), summing to 57 s.", "r²SCAN single point with band energies, 3 runs (12 atoms, 4×4×4 k-mesh, bands at 38 k-points): 10 to 14 s each on 4 vCPUs (AMD EPYC), summing to 35 s.", "Together these used 18 vCPU-minutes."]}}